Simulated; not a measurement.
{"material": "amorphous Ta₀.₆Hf₀.₄O₂.₃ on Si", "family": "amorphous insulators on silicon, germanium and other cubic channels", "design": {"channel": "Si", "host": "Ta", "guest": "Hf", "share": 0.4, "nitrogen": 0}, "what": "band alignment of amorphous Ta₀.₆Hf₀.₄O₂.₃ and Si(001), as the mean of 10 stacks", "method": "A stack is periodic, with two abrupt interfaces on Si(001), and has no native oxide, interlayer, hydrogen or fixed charge. The insulator has just enough extra anions to take the electrons of the faces' cut bonds. The insulator was melted and quenched between the faces by the learned potential PET-MAD, with every mass set to 25 u, under restraints that keep the channel whole, its back bonds free of anions, the anions apart and the film unpolarised. Then r²SCAN relaxed it for up to about eight steps at one k-point, with the channel's inner planes held, and lined up the two sides by the potentials at their atoms. The insulator's edges are medians over 6 cells of the glass alone, which PET-MAD quenched and r²SCAN relaxed. They are from PBE0 with 1/ε∞ of exact exchange, in one snapshot of PET-MAD's zero-point and 300 K vibrations. The channel's edges are HSE06's at r²SCAN's lattice, with the valence edge raised as spin–orbit coupling raises r²SCAN's. The code is our DFT code, but for the channel's lattice and spin–orbit shift and the glass's ε∞, which are VASP's. The optical permittivity is from r²SCAN in VASP.", "check_against_measurements": {"summary": "This method failed its check, against internal photoemission from one group on 12 channels and photoemission from seven groups on silicon. Between channels, a change in the insulator's conduction edge over the channel's valence edge was 0.68 eV off (root mean square), where 0.5 was allowed and predicting no change gives 0.70. A change of insulator was 0.69 eV off for electrons, against 0.64, and 0.87 for holes, against 0.92. Without silica, both were about twice as far off as predicting no change. Against internal photoemission, the conduction edges of insulators other than silica lay 0.5 eV too low on silicon, on average, and 0.5 eV too high on germanium. Barriers for holes were 0.7 eV too high on average, and Al₂O₃'s and HfO₂'s on silicon 0.9 to 2.3 eV too high. Nine of the alloy channels weren't compared, SiGe among them. The channel's gap, which the barrier for electrons subtracts, is unchecked, as are the density, the permittivity and the bonds.", "properties": {}}, "caveats": ["The potential feels no long-range field, and it sets where the ions near the interface end up, and so the interface's dipole. Melting eight pairs again in r²SCAN moved their mean barriers by up to 0.7 eV, and the standard errors leave that out.", "A stack has a gap if r²SCAN gives it over 0.3 eV at its one k-point. The others are averaged in, and the mean is unsound if they are the majority.", "By our own rule, a cell is partly crystallised if its cations' strongest Bragg peak is over half a perfect crystal's. Glassy ones have 0.15 to 0.4 of it, and some lie between.", "The hybrid's gaps of these glasses can miss those of real films by about 2 eV either way. Silica's is 9.9 eV against a measured 8.9 (Afanas'ev and Stesmans, 2000)."], "against_photoemission": "This very pair wasn't compared. In the check's Ta₂O₅ on Si, the barrier for holes is 0.53 eV above one group's measured value. This design may miss by another amount.", "percent_of_stacks_with_a_gap": 100.0, "channel_gap_ev": 1.117, "values": {"electron_barrier_ev": 0.899, "hole_barrier_ev": 3.616, "insulator_gap_ev": 5.633, "density_g_cm3": 7.55, "optical_permittivity": 4.013}, "standard_errors_of_sampling": {"electron_barrier_ev": 0.132, "hole_barrier_ev": 0.126, "insulator_gap_ev": 0.06, "density_g_cm3": 0.126, "optical_permittivity": 0.056}, "standard_deviation_between_stacks_ev": 0.371, "with_the_glass_edges_from": {"r2scan": {"electron_barrier_ev": 0.265, "hole_barrier_ev": 2.714}, "hse06": {"electron_barrier_ev": 0.656, "hole_barrier_ev": 3.389}, "dielectric_dependent_pbe0_at_rest": {"electron_barrier_ev": 1.042, "hole_barrier_ev": 3.773}}, "partly_crystallised_but_counted_with_the_rest": {"stacks": "0 of 10", "cells_of_the_glass": "0 of 6"}, "definitions": "The barrier for holes is the channel's valence edge less the insulator's, and that for electrons is the insulator's conduction edge less the channel's. By our own rule, the glass's valence edge passes over one filled level for every 20 anions, which in oxides usually puts it 0.2 to 0.7 eV under the highest, and with nitrogen can put it further. Its conduction edge passes over up to as many empty levels that are spread over fewer than ten atoms.", "run_times": ["r²SCAN and HSE06 on the channel's crystal in our DFT code (8 atoms): 26 s on 16 vCPUs (Intel Xeon).", "melt, quench and vibrations of the glass with PET-MAD, 6 runs (99 atoms): 2,014 to 2,420 s each on 4 vCPUs (AMD EPYC).", "r²SCAN relaxation of the glass in our DFT code, 6 runs (99 atoms): 110 to 450 s each on 16 vCPUs (AMD EPYC, Intel Xeon).", "levels of the glass in our DFT code, once with HSE06 and twice with dielectric-dependent PBE0, 6 runs (99 atoms): 310 to 580 s each on 16 vCPUs (AMD EPYC, Intel Xeon).", "melt and quench of the insulator on the channel with PET-MAD, 10 runs (213 atoms): 583 to 1,486 s each on 16 vCPUs (AMD EPYC, Intel Xeon).", "r²SCAN relaxation of the stack in our DFT code, 10 runs (213 atoms): 142 to 444 s each on 16 vCPUs (AMD EPYC, Intel Xeon)."]}